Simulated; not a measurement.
{"formula": "Ga3AlN4", "space_group": "P-43m", "property": "point defect", "of": {"defect": "Si on Ga's site"}, "method": {"name": "DD-RSH-CAM supercell at one k-point, with the atoms held where r²SCAN left them after a search in PBEsol, and corrected for its size", "program": "VASP 6.6.1, with our DFT code for the band gap and the permittivities, and pydefect 0.10.1 for the correction", "known_error": "Seventeen donors' levels were 0.19 eV from measured ones on average, but the six deeper than 0.1 eV were 0.4 off and the worst 1.7."}, "notes": ["Charges from +1 to −1 were calculated, in a supercell of 72 atoms whose images lie 10.0 Å apart. There, at one mean-value k-point, away from Γ, VASP relaxed eight defect structures with PBEsol, and then, with r²SCAN, the best at each charge that the defect held. A relaxation stops, often at its first step in the second functional, once it is predicted to gain under 4 meV more in the first or 8 meV in the second, and that gain is counted. One that runs out of steps may have up to 50 meV left. The size correction (after Kumagai and Oba) uses a static permittivity of 9.4.", "Only the nearest neighbours are listed, so longer bonds may be left out.", "A shallow level's depth isn't the hybrid's own, since the model takes its mass and permittivity from the study in r²SCAN.", "The remaining notes are on the crystal's structure and ground state.", "The gap in r²SCAN is typically 20 to 30% too narrow, by our tests."], "caution": "Some of these results are doubtful; see the notes after them.", "structure": {"cell": {"a": 4.466}, "sites": [["Ga", "3c", 0, 0.5, 0.5], ["Al", "1a", 0, 0, 0], ["N", "4e", 0.2447, 0.2447, 0.2447]], "relaxed_in": "r²SCAN", "starting_structure": "a calculated one from the Open Quantum Materials Database"}, "values": {"host_band_gap_eV": 4.14, "stable_charges": [1, 0], "transition_levels": [{"charges": "+1/0", "above_valence_band_eV": 4.1, "below_conduction_band_eV": 0.04, "kind": "shallow donor"}]}, "ground_state": {"method": "r²SCAN", "program": "our DFT code", "energy_above_hull_meV_per_atom": 12, "magnetic_order": "none"}, "notes_on_the_results": {"notes": ["VASP then ran DD-RSH-CAM on two of the defect's structures and on the perfect cell, with the atoms held. Those are the states that were stable in r²SCAN or might become so, and the hybrid hasn't tested any other charge. The valence-band top is the perfect cell's highest level, moved by r²SCAN's step from its k-point to the true top, and the gap of 4.1 eV is DD-RSH-CAM's by our DFT code. DD-RSH-CAM's share of exact exchange falls from 100% at short range to 20% at long range, which is the inverse of the crystal's electronic permittivity, and is half way between at 0.3 Å.", "As the Fermi level rises through the gap, the defect's charge goes from +1 to 0. (+1/0) is shallow: no deeper state of its electron was found, and a hydrogen-like model with a calculated band mass of 0.23 free-electron masses binds it by roughly 0.035 eV. No negative state was found to be stable in the gap.", "Counting from the valence-band top, the study from r²SCAN's energies, in HSE06's gap of 3.6 eV, has (+1/0) shallow, about 0.035 eV from the conduction-band bottom by a hydrogen-like model.", "At a charge of +1, it has 4 N at 1.77 Å, where Ga had 4 N at 1.95 Å.", "In DD-RSH-CAM some of the charge is in a band at a charge of 0, so that state is left out.", "At a charge of −1 the extra electrons spread widely from each of the search's usual starting structures that settled in PBEsol, whose conduction band lies too low. So three distorted starting structures were relaxed again at a k-point where that band lies 0.93 eV higher. The lowest structure that kept those electrons localised was relaxed in r²SCAN at the usual k-point, and kept them there too.", "These further numbers aren't settled. A state at a charge of 0 isn't counted, since some of the charge is in a band. If it is counted, then by DD-RSH-CAM's own states, at +1 and 0, (+1/0) lies 0.46 eV inside the conduction band. The energy of so spread an electron depends on the cell. At its one k-point, the perfect crystal's lowest empty level lies 1.11 eV above the conduction-band bottom, and the electron gains up to 0.38 eV by exchange with itself.", "The remaining notes are on the crystal's structure and ground state.", "Another structure of this formula, one from the Materials Project in space group Pm, lies 8 meV per atom below the crystal."]}, "run_times": {"this_property": ["Our DFT code, r²SCAN DFPT permittivity and Born charges with their ground state (8 atoms, 256 k-points, further k-points of its own for the field's response): 15 s on 4 vCPUs (AMD EPYC).", "Our DFT code, RPA@r²SCAN dielectric matrix at one q-point with its ground state (8 atoms, 4 k-points, 799 empty bands, 150 eV screening cutoff): 7 s on 4 vCPUs (AMD EPYC).", "Our DFT code, DD-RSH-CAM single point (8 atoms, 5×5×5 k-mesh): 12 s on 16 vCPUs (AMD EPYC).", "Our DFT code, r²SCAN single point (8 atoms, 5×5×5 k-mesh): 5 s on 4 vCPUs (AMD EPYC).", "Our DFT code, HSE06 single point (8 atoms, 5×5×5 k-mesh): 6 s on 16 vCPUs (AMD EPYC).", "Our DFT code, r²SCAN single point with band energies (8 atoms, 256 k-points, bands at 4 k-points): 6 s on 4 vCPUs (AMD EPYC).", "Our DFT code, r²SCAN DFPT Γ-point phonons, permittivity and Born charges with their ground state (8 atoms, 256 k-points, further k-points of its own for the field's response): 11 s on 16 vCPUs (AMD EPYC).", "pydefect, finite-size charge corrections, 9 runs: 2 to 3 s each on 4 vCPUs (AMD EPYC), summing to 19 s.", "Its runs, timed or not, include those on the perfect crystal, and the semilocal search for the defect's structures."]}}